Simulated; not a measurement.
{"material": "A free film of monoclinic (P2₁/c) HfO2 with (110) faces, 8 layers of cations thick, at its crystal's own lattice, with 2 × (O replaced by 2 F) on each face of the cell", "series": ["A free film of monoclinic (P2₁/c) HfO2 with (110) faces, 8 layers of cations thick, at its crystal's own lattice, with both faces ended alike. What changes is the ending.", "A free film of HfO2 with faces that come from the fluorite cube's {110}, 8 layers of cations thick, at its crystal's own lattice, with 2 × (O replaced by 2 F) on each face of the cell. What changes is the phase and its face.", "A free film of monoclinic (P2₁/c) HfO2 with (110) faces, 8 layers of cations thick, at its crystal's own lattice, with n × (O replaced by 2 F) on each face of the cell. What changes is the number n.", "A free film of a compound in the phase monoclinic (P2₁/c) with (110) faces, 8 layers of cations thick, at its crystal's own lattice, with 2 × (O replaced by 2 F) on each face of the cell. What changes is the compound."], "method": "Plane-wave PAW DFT in VASP 6.6.1, with static nuclei and a 600 eV cutoff, on a neutral periodic film of Hf16O28F8 with 14 Å of vacuum and a dipole correction. It was cut from the crystal's r²SCAN+rVV10 structure (indexed on a cell of 5.087, 5.183 and 5.249 Å at 90.0°, 99.3° and 90.0°), with a face of 5.249 × 7.262 Å at 96.5°. Energies are on a 2×1 k-mesh that is shifted off Γ. Levels are on a 2×2 one with Γ, which can miss a band's edge, and so are HSE06's energies, as differences from r²SCAN+rVV10's. One-shot HSE06 is HSE06's energy and levels on r²SCAN+rVV10's orbitals, without self-consistency. There is no vibrational energy, substrate or electrode. The learned potential PET-MAD, with an electrostatic term of ours, relaxed 1038 arrangements of a face on 3 cuts of the crystal, with the inside held, and then 62 whole films. With its steps, r²SCAN+rVV10 relaxed 4 structures, and this is the lowest that keeps the phase. The others ended +0.18, +0.23 and +0.29 eV from it. No larger cell was searched, and no other phase unless the film fell into it. Every atom was free, with no symmetry. The other functionals' values are single points on that structure and on its crystal's. By our own marks, a film keeps its phase if at most a twentieth of its middle layers' bonds break, as few are new, and as vectors they lie within 0.42 Å of the crystal's on average. A bond that moves by over 1.2 Å counts as broken.", "known_errors": ["We have no measured energy for this sort of ending.", "The crystals' ionisation energies in HSE06, one-shot or self-consistent, against 9 from photoemission on oxides and GaN: 7% off on average (our mark is 10%), and 3 are too large in size; the changes between them are 71% off (mark 50%), and 24 of 27 go the right way. This missed our marks.", "A search with twice the effort, from another seed, found a lower form, by over 0.02 J/m², in 3 of 34 films with an ending or moved ions that keep their phase. The largest gain was 0.09 J/m², or 8% of their mean surface energy.", "The records give the forms so found, but a film with no such start may have missed as much.", "In PBEsol, Quantum ESPRESSO's energies for each area differ from VASP's by 1.1% on average, in 82 of our bare films.", "On average over the 348 of our bare HfO2 films that had both, one-shot HSE06 differs from self-consistent HSE06 by 0.3% in the energy for each area, +0.05 eV (+0.6%) in the ionisation energy and +0.13 eV (+2.5%) in the gap.", "Another code, our DFT code, with its own PAW files, puts the polar, antipolar and tetragonal crystals' r²SCAN+rVV10 energies over the monoclinic's within 2.1 meV per cation of VASP's, and within 3.5%."], "thickness_at_the_crystal's_density_nm": 1.44, "r²SCAN+rVV10_phase": "Of the 78 bonds that its middle has as cut, it has broken 0, and it has made 0 new. As vectors they lie 0.04 Å from the crystal's. The coordination there is 6.8. So it keeps its phase.", "energies": {"about": "The film's energy over that of its crystal and the gases, for the area of its two faces, so it's their mean. The cell takes up 8 HF and gives off 4 H2O, as free molecules at 0 K.", "surface_energy_J_per_m2": {"r²SCAN+rVV10": -0.168, "r²SCAN": -0.359, "PBEsol": -0.27, "LDA": -0.248, "one-shot HSE06": -0.335}, "the_compound's_usual_phase": "monoclinic (P2₁/c)", "the_film's_energy_over_that_phase's_crystal_and_the_gases_meV_per_cation": {"r²SCAN+rVV10": -49.5, "r²SCAN": -106.2, "PBEsol": -79.7, "LDA": -73.3, "one-shot HSE06": -98.8}, "coverage": "5.28 × (O replaced by 2 F) per nm²", "energy_of_the_change_from_the_bare_film_eV": {"for": "each (O replaced by 2 F)", "r²SCAN+rVV10": -2.444, "r²SCAN": -2.39, "PBEsol": -2.127, "LDA": -2.325, "one-shot HSE06": -2.187, "methods_agree_on_the_sign": "yes"}}, "r²SCAN+rVV10_stress": {"about": "The film's stress beyond its crystal's, as the mean of its two faces. It's positive where a face would shrink, and x is along the cell's first axis.", "surface_stress_N_per_m": {"xx": -0.12, "yy": -0.59, "xy": 0.06}}, "levels_eV": {"the_top's_vacuum_over_the_bottom's": {"r²SCAN+rVV10": 0.0, "r²SCAN": 0.0, "PBEsol": 0.0, "LDA": 0.0}, "about_the_edges": "Against the vacuum beside each face. The film's own edges are its last filled and first empty levels, wherever in the film they lie. The crystal's edges are those of the bulk, placed by the mean potential at the middle layers' cations, so they leave out surface states and confinement.", "the_film's_own_edges": {"r²SCAN+rVV10": {"top": {"ionisation_energy": 9.87, "electron_affinity": 5.08}, "bottom": {"ionisation_energy": 9.88, "electron_affinity": 5.08}, "gap": 4.79}, "one-shot HSE06": {"top": {"ionisation_energy": 10.62, "electron_affinity": 4.61}, "bottom": {"ionisation_energy": 10.62, "electron_affinity": 4.61}, "gap": 6.01}}, "the_crystal's_edges": {"r²SCAN+rVV10": {"top": {"ionisation_energy": 9.83, "electron_affinity": 5.28}, "bottom": {"ionisation_energy": 9.83, "electron_affinity": 5.28}, "gap": 4.56}, "one-shot HSE06": {"top": {"ionisation_energy": 10.57, "electron_affinity": 4.81}, "bottom": {"ionisation_energy": 10.57, "electron_affinity": 4.81}, "gap": 5.75}}, "change_in_the_crystal's_ionisation_energy_from_the_bare_film_as_the_faces'_mean": {"r²SCAN+rVV10": 3.64, "one-shot HSE06": 3.64, "methods_agree_on_the_sign": "yes"}}, "r²SCAN+rVV10_structure": {"about": "Coordinations are Hoppe's effective ones, with their weighted bond lengths. An anion's charge is Bader's, with its hydrogens'. A face's anions are those down to 1.2 Å under its outer layer of cations.", "space_group_within_0.05_A": "P-1", "its_cut_leaves_two_like_faces": true, "the_crystal": {"coordination": 6.8, "bond_A": 2.125, "bader_charge_e": 2.65, "anions": ["4 O on 3 cations at 2.08 Å, -1.30 e", "4 O on 4 cations at 2.19 Å, -1.35 e"]}, "layers_of_cations_from_the_top": {"coordination": [5.6, 6.9, 6.8, 6.8, 6.8, 6.8, 6.9, 5.6], "bond_A": [2.046, 2.116, 2.128, 2.127, 2.127, 2.128, 2.116, 2.046], "bader_charge_e": [2.68, 2.67, 2.66, 2.65, 2.65, 2.66, 2.67, 2.68]}, "spacings_between_them_A": [1.556, 2.059, 1.533, 2.081, 1.533, 2.059, 1.557], "their_changes_from_the_crystal's_percent": [3.5, -2.1, 2.0, -1.0, 2.0, -2.1, 3.5], "each_face's_anions_and_any_foreign_ones_inside": {"top": ["2 F on 1 cation at 1.89 Å, -0.66 e", "1 F on 2 cations at 2.12 Å, -0.75 e", "1 F on 3 cations at 2.23 Å, -0.77 e", "3 O on 3 cations at 2.07 Å, -1.29 e"], "bottom": ["2 F on 1 cation at 1.89 Å, -0.66 e", "1 F on 2 cations at 2.12 Å, -0.75 e", "1 F on 3 cations at 2.23 Å, -0.77 e", "3 O on 3 cations at 2.07 Å, -1.29 e"]}, "cell_A": [[5.249, 0.0, 0.0], [-0.822, 7.215, 0.0], [0.0, 0.0, 30.1]], "fractional_positions": {"F": "0.1410 0.7976 0.7668; 0.1614 0.2354 0.7654; 0.3916 0.5241 0.7160; 0.5447 0.9015 0.7121; 0.4963 0.9064 0.2880; 0.6494 0.2841 0.2840; 0.8806 0.5727 0.2346; 0.8986 0.0107 0.2332", "O": "0.9063 0.5306 0.7079; 0.0476 0.0105 0.6892; 0.7193 0.2361 0.6730; 0.2616 0.3423 0.6478; 0.4024 0.7374 0.6440; 0.8967 0.7329 0.6419; 0.4704 0.0363 0.5971; 0.9708 0.0500 0.5954; 0.6309 0.4275 0.5927; 0.1426 0.5295 0.5696; 0.8230 0.7629 0.5499; 0.3366 0.8599 0.5279; 0.9861 0.2448 0.5245; 0.4869 0.2547 0.5227; 0.5539 0.5535 0.4774; 0.0547 0.5633 0.4755; 0.7042 0.9483 0.4721; 0.2178 0.0452 0.4502; 0.8982 0.2787 0.4304; 0.4099 0.3805 0.4074; 0.0700 0.7582 0.4046; 0.5705 0.7718 0.4030; 0.1442 0.0752 0.3582; 0.6385 0.0707 0.3560; 0.7793 0.4659 0.3522; 0.3216 0.5720 0.3271; 0.9934 0.7977 0.3108; 0.1346 0.2774 0.2921", "Hf": "0.0706 0.2879 0.7062; 0.1627 0.7636 0.7050; 0.6261 0.5009 0.6579; 0.7067 0.9713 0.6500; 0.1676 0.8003 0.5891; 0.2588 0.2756 0.5820; 0.7024 0.0162 0.5376; 0.7927 0.4908 0.5316; 0.2481 0.3173 0.4685; 0.3384 0.7919 0.4624; 0.7820 0.5326 0.4181; 0.8733 0.0078 0.4109; 0.3342 0.8369 0.3501; 0.4149 0.3072 0.3422; 0.8781 0.0445 0.2950; 0.9705 0.5202 0.2938"}}, "run_times": ["a crystal's r²SCAN+rVV10 relaxation in VASP, with steps from PET-MAD (12 atoms): 473 s on 16 vCPUs (AMD EPYC).", "a search of the faces with the learned potential PET-MAD, 8 runs (48 to 52 atoms): 124 to 252 s each on 16 vCPUs (AMD EPYC, Intel Xeon).", "a film's r²SCAN+rVV10 relaxation in VASP, with steps from PET-MAD, 5 runs (48 to 52 atoms): 423 to 1,243 s each on 16 vCPUs (AMD EPYC, Intel Xeon).", "relaxations with the learned potential PET-MAD, 5 runs (48 to 52 atoms): 17 to 36 s each on 8 vCPUs (AMD EPYC).", "a film's single points in VASP, in r²SCAN+rVV10, r²SCAN, PBEsol and the LDA, with Bader's charges by critic2, 2 runs (48 to 52 atoms): 628 to 893 s each on 16 vCPUs (AMD EPYC, Intel Xeon).", "a film's one-shot HSE06 single point in VASP, after one in r²SCAN+rVV10, 2 runs (48 to 52 atoms): 683 to 936 s each on 16 vCPUs (AMD EPYC).", "a crystal's single points in VASP, in r²SCAN+rVV10, r²SCAN, PBEsol and the LDA, with Bader's charges by critic2 (12 atoms): 161 s on 8 vCPUs (AMD EPYC).", "a crystal's one-shot HSE06 single point in VASP, after one in r²SCAN+rVV10, 2 runs (12 atoms): 135 to 168 s each on 8 vCPUs (AMD EPYC).", "a crystal's single points in VASP, in r²SCAN+rVV10, r²SCAN, PBEsol and the LDA, with Bader's charges by critic2 (12 atoms): 176 s on 16 vCPUs (AMD EPYC).", "a film's HSE06 single point in VASP, after one in r²SCAN+rVV10 (48 atoms): 2,405 s on 32 vCPUs (Intel Xeon).", "a crystal's HSE06 single point in VASP, after one in r²SCAN+rVV10 (12 atoms): 1,142 s on 32 vCPUs (AMD EPYC).", "a molecule's r²SCAN+rVV10 relaxation in VASP, and its single points in the other functionals, 2 runs (2 to 3 atoms): 457 to 496 s each on 16 vCPUs (AMD EPYC)."]}